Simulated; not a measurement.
{"formula": "CaCu2F6", "space_group": "I4/mmm", "property": "refractive index and optical absorption", "method": {"name": "r²SCAN by independent particles, moved to HSE06's gap, without excitons, local fields, phonons or spin–orbit coupling", "program": "dft", "known_error": "We have no test on magnets, and in our tests on 54 other crystals with direct gaps over 1.2 eV, it missed the refractive index measured below the gap by 3% on average."}, "notes": ["The onsets share the error of HSE06's gap. In our tests on 44 magnetic insulators of 3d metals, HSE06 missed the measured gap, mostly an edge of absorption, by 0.7 eV on average, and was usually too wide.", "The remaining notes are on the crystal's structure and ground state.", "r²SCAN can choose the wrong magnetic order, or give one to a crystal that really has none."], "caution": "Some of these results are doubtful; see the notes after them.", "structure": {"cell": {"a": 4.224, "c": 12.335}, "sites": [["Ca", "2a", 0, 0, 0], ["Cu", "4d", 0, 0.5, 0.25], ["F", "4e", 0, 0, 0.2411], ["F", "8g", 0, 0.5, 0.101]], "relaxed_in": "r²SCAN", "starting_structure": "a calculated one from the Alexandria database"}, "values": {"refractive_index_at_long_wavelengths": 1.57, "electronic_permittivity": 2.46, "refractive_index_at_589_nm": 1.59, "refractive_index_at_589_nm_by_polarisation": {"across c": 1.59, "along c": 1.6}, "birefringence_at_long_wavelengths": 0.018, "birefringence_at_589_nm": 0.013, "abbe_number": 34, "onset_of_direct_absorption_at_1_per_μm_eV": 4.19, "onset_above_band_gap_eV": 0.14, "onset_of_direct_absorption_at_10_per_μm_eV": 4.62, "direct_absorption_at_589_nm_per_μm": 0, "efficiency_of_an_ideal_solar_cell_0.5_μm_thick_by_direct_absorption_percent": 0.0}, "ground_state": {"method": "r²SCAN", "program": "dft", "energy_above_hull_meV_per_atom": 82, "magnetic_order": "antiferromagnetic"}, "notes_on_the_results": {"notes": ["Every transition is moved up by 3.04 eV, which makes the least direct gap 4.05 eV, as in HSE06. That is also its band gap.", "The transition across r²SCAN's least direct gap is forbidden or nearly so: its Kane energy 2|p|²/m is under 0.01 eV. No transition at that point up to 3.0 eV higher has a mean Kane energy of 1 eV.", "Some polarisation reaches 1 per μm at 4.14 eV, and at 4.55 eV all of them do, a spread of 0.41 eV. By axis, it is first reached at 4.16 eV across c and 4.55 eV along c.", "Up to 11 eV, the mean ε₂, smoothed by 0.1 eV, has peaks of 0.76 at 4.7 eV, 2.8 at 5.5 eV and 2.0 at 8.0 eV.", "The shift exceeds the gap that it corrects, so the strength of the absorption near the edge is uncertain. Where that absorption is strong, the index is uncertain too, even at long wavelengths. In a magnet one shift for all transitions is crude, and those within an ion's own shell, which colour many such crystals, are missing.", "The order of its spins splits polarisations that the given structure makes alike, so the spread of the onsets is unsure, and the birefringence may owe something to that order.", "The remaining notes are on the crystal's structure and ground state.", "Another structure of this formula, one from Alexandria in space group C2/m, lies 33 meV per atom below the crystal.", "Without a U, the gap in r²SCAN of a compound with moments on an open d shell can be several times too narrow."]}, "run_times": {"this_property": ["HSE06 single point with band energies (18 atoms, 36 k-points, bands at 3 k-points, spin-polarised): 33 s on 16 vCPUs (AMD EPYC).", "r²SCAN single point with independent-particle optics (18 atoms, 400 k-points, 100-point k-mesh for the optics, 150 bands, k·p interpolation between the k-points, spin-polarised): 60 s on 16 vCPUs (AMD EPYC).", "r²SCAN single point with independent-particle optics (18 atoms, 400 k-points, 1 k-point for the optics, 33 empty bands, spin-polarised): 49 s on 16 vCPUs (AMD EPYC).", "Together these used 38 vCPU-minutes."]}}